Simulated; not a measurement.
{"formula": "Sr3CaU2N6", "space_group": "C2/m", "property": "magnetic ground state among collinear orders", "method": {"name": "r²SCAN", "program": "dft", "known_error": "On compounds of Ce, Yb and the actinides in our tests, it told rightly whether a magnet has a net moment or is an antiferromagnet in 29 of 41, and gave moments to 30 of 43 that have no magnetic order. Its competing phases and elements may have used any of our builds. Put on one zero, their energies agreed within 0.13 meV per atom in nine of ten, but about one magnetic run in fifty ended in another state."}, "notes": ["The moments are spins alone, and a site's is that within a sphere whose radius is about 0.4 of its atom's shortest bond.", "A label such as N2 counts that element's sites, in the structure's order.", "The values with spin–orbit coupling rest on a further run, with no atom moved and the spins started along c. All the others leave it out. A small change in an actinide's spin doesn't show that the coupling matters little.", "A partly filled 5f shell has several states in r²SCAN, and a calculation can end in one that is up to 0.1 eV per atom above the lowest, with another gap and another ranking of the magnetic orders. In our tests against measurement, r²SCAN bound U₂N₃ too strongly, by 0.12 to 0.15 eV per atom, though it had UN's formation energy right.", "The moments on uranium are the spins alone, without the orbital moment, which opposes the spin and is usually as large or larger. The real moments on uranium, and their order, may be quite different, or they may vanish.", "r²SCAN puts the filled 5f levels of uranium too high and the empty ones too low, so the real gap may be much wider than r²SCAN's.", "The ground state's two gaps alone don't show whether spin–orbit coupling has inverted the bands.", "With spin–orbit coupling a gap in r²SCAN is usually too narrow, unless the bands are inverted, so it needn't be nearer the real one than the gap without."], "caution": "Some of these results are doubtful; see the notes after them.", "values": {"magnetic_order": "antiferromagnetic", "kind_of_order_is_decided_in_this_method": true, "net_moment_μB_per_formula_unit": 0.0, "site_moments_μB": {"U": [0.87, -0.87], "N2": [0.04, -0.04], "N3": [0.05, -0.05]}, "with_spin_orbit": {"sizes_of_spin_moments_μB": {"U": 0.78}}, "without_it_on_the_same_k_points": {"sizes_of_spin_moments_μB": {"U": 0.87}}, "list_of_orders": [{"order": "the ground state's order (spins opposed in 3/4 of the U–U pairs at 3.62 Å, none at 6.01 Å, half at 6.25 Å and 1/3 at 6.27 Å)", "energy_meV_per_magnetic_atom": -6.1}, {"order": "spins opposed in 3/4 of the U–U pairs at 3.62 Å, all at 6.01 Å, half at 6.25 Å and 1/3 at 6.27 Å", "energy_meV_per_magnetic_atom": -5.7}, {"order": "spins opposed in 3/4 of the U–U pairs at 3.62 Å, none at 6.01 Å, half at 6.25 Å and 2/3 at 6.27 Å", "energy_meV_per_magnetic_atom": -5.3}, {"order": "spins opposed in 3/4 of the U–U pairs at 3.62 Å, all at 6.01 Å, half at 6.25 Å and 2/3 at 6.27 Å", "energy_meV_per_magnetic_atom": -4.8}, {"order": "parallel spins", "energy_meV_per_magnetic_atom": 0}]}, "structure": {"cell": {"a": 15.497, "b": 3.621, "c": 7.267, "beta": 105}, "sites": [["Sr", "2a", 0, 0, 0], ["Sr", "4i", 0.3378, 0, 0.6646], ["Ca", "2c", 0, 0, 0.5], ["U", "4i", 0.3346, 0, 0.1742], ["N", "4i", 0.1672, 0, 0.6217], ["N", "4i", 0.1829, 0, 0.0587], ["N", "4i", 0.4757, 0, 0.2424]], "relaxed_in": "r²SCAN", "starting_structure": "a calculated one from the Alexandria database"}, "ground_state": {"method": "r²SCAN", "program": "dft", "energy_above_hull_meV_per_atom": 25}, "notes_on_the_results": {"notes": ["By their coarse meshes of k-points, the list's energies can be several meV off.", "Spins are opposed in 3/4 of the U–U pairs at 3.62 Å. The spins form (110) layers 1.2 to 2.4 Å apart, two up and two down.", "This is the lowest state found from 13 collinear starts. The list's distances and energies, per U, are from rougher runs with fewer k-points, on the structure relaxed from parallel spins. With the full k-points, and relaxed only where that promised a gain, this state lies 6.1 meV per U below parallel spins. Relaxing this order promised next to no gain, so its structure is the one to which the parallel start relaxed. The list leaves out further states, from −0.7 up."]}}